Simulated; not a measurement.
{"formula": "Cd2ZnTe2Se", "space_group": "Cmc2_1", "property": "orbital make-up of the electronic states", "method": {"name": "r²SCAN+rVV10, with Löwdin's projections of the states", "program": "our DFT code", "known_error": "In our tests on 61 crystals, our DFT code and VASP agreed within 0.05 eV on a centre and 1 point on a share nine times in ten, but another choice of orbitals often changes a share by 10 to 60% of itself, and typically moves a centre by 0.1 eV, or by 0.3 for an early metal's d and 0.7 for a metal's p."}, "notes": ["Our DFT code projects the states on free atoms' orbitals, made orthogonal by Löwdin's method, and our own script averages over energy, so counts and shares are approximate.", "A shell's centre is the mean energy of the middle 80% of its filled states, over all its element's atoms, and its marks are the means around their 10% and 90% points. Its count includes its share of the bonds, so a formally empty shell has one too.", "In our tests against measurement (in arXiv:1505.05245 and arXiv:2007.11150), r²SCAN put the d states of Zn and Cd 1.6 to 3.2 eV too high.", "Energies are from the valence-band top, and states are counted down to −17 eV. A shell may have gaps between its marks, so its centre is a mean and needn't be a level. Weight in a distant band can pull a mark far out, and the centre too.", "The shares of the highest filled and the lowest empty state are means over any states that are degenerate with them. Those within 0.3 eV can differ, since a flatter band nearby can outweigh that state.", "These states are calculated without spin–orbit coupling, which would split Se 4p and Te 5p.", "The remaining notes are on the crystal's structure and ground state.", "The gap in r²SCAN+rVV10 is typically 20 to 30% too narrow, by our tests.", "With spin–orbit coupling a gap in r²SCAN+rVV10 is usually too narrow, so it needn't be nearer the real one than the gap without."], "caution": "Some of these results are doubtful; see the notes after them.", "structure": {"cell": {"a": 13.295, "b": 7.591, "c": 7.157}, "sites": [["Cd", "8b", 0.1565, 0.1777, 0], ["Zn", "4a", 0, 0.3557, 0.477], ["Te", "8b", 0.1563, 0.1799, 0.6062], ["Se", "4a", 0, 0.3558, 0.1319]], "relaxed_in": "r²SCAN+rVV10", "starting_structure": "a calculated one from the Alexandria database"}, "values": {"filled_shells": {"Cd 4d": {"electrons_per_atom": 10.0, "centre_eV": -8.29, "lower_mark_eV": -8.4, "upper_mark_eV": -8.0}, "Zn 3d": {"electrons_per_atom": 10.0, "centre_eV": -6.68, "lower_mark_eV": -6.8, "upper_mark_eV": -6.5}, "Te 5s": {"electrons_per_atom": 1.9, "centre_eV": -10.81, "lower_mark_eV": -11.2, "upper_mark_eV": -7.3}, "Te 5p": {"electrons_per_atom": 5.1, "centre_eV": -1.99, "lower_mark_eV": -4.6, "upper_mark_eV": -0.7}, "Se 4p": {"electrons_per_atom": 5.2, "centre_eV": -2.63, "lower_mark_eV": -5.2, "upper_mark_eV": -1.0}}, "shares_within_0.3_eV_of_the_valence_band_top_percent": {"Te 5p": 68, "Se 4p": 24, "Cd 4d": 3, "Zn 3d": 2, "the rest": 3}, "shares_within_0.3_eV_of_the_conduction_band_bottom_percent": {"Te 5s": 18, "Te 5p": 6, "Se 4p": 3, "the rest": 73}, "shares_of_the_highest_filled_state_percent": {"Te 5p": 68, "Se 4p": 26, "Cd 4d": 3, "Zn 3d": 2, "the rest": 2}, "shares_of_the_lowest_empty_state_percent": {"Te 5s": 21, "the rest": 79}}, "ground_state": {"method": "r²SCAN+rVV10", "program": "our DFT code", "energy_above_hull_meV_per_atom": 30, "magnetic_order": "none"}, "notes_on_the_results": {"notes": ["At the conduction-band bottom the band is so light that few k-points lie near it, so the shares within 0.3 eV of it may be off by 10 points.", "The rest of the states lies in shells that aren't named, such as most elements' outer s, or in no orbital, as between the atoms. At the conduction-band bottom it is so large that the named shells are a poor description. Most metals' empty p shells aren't projected on, so their neighbours' counts and shares take in part of that weight."]}, "run_times": {"this_property": ["Our DFT code, r²SCAN+rVV10 single point with density of states (12 atoms, 4×4×4 k-mesh, 648-point k-mesh for the density of states): 69 s on 16 vCPUs (AMD EPYC)."]}}